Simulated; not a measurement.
{"formula": "Cr3Ir", "space_group": "Pm-3n", "property": "relaxed structure and ground state", "method": {"name": "revPBE+D3", "program": "dft", "in_general": "The crystal is relaxed with density functional theory in a plane-wave PAW code, using revPBE+D3, with spin. That is revPBE, a GGA functional, with the D3(BJ) correction for dispersion forces. DFT starts from a learned potential's guess (PET-MAD or PET-OMat) where that lies near the starting structure, and from the starting structure too where the guess goes far. A few collinear magnetic orders are tried wherever a moment survives, and the relaxation keeps the starting symmetry unless such an order lowers it. All this is at 0 K, for perfectly ordered crystals, without zero-point energy, spin–orbit coupling or a Hubbard U."}, "structure": {"cell": {"a": 4.606}, "sites": [["Cr", "6c", 0.25, 0, 0.5], ["Ir", "2a", 0, 0, 0]], "relaxed_in": "revPBE+D3", "starting_structure": "a measured one from the Crystallography Open Database", "before_relaxation": {"space_group": "Pm-3n", "cell": {"a": 4.685}, "sites": [["Cr", "6c", 0.25, 0, 0.5], ["Ir", "2a", 0, 0, 0]]}}, "values": {"volume_Å3_per_atom": 12.21, "density_g_per_cm3": 11.84, "formation_energy_eV_per_atom": -0.055, "band_gap_eV": 0.0, "magnetic_order": "antiferromagnetic", "net_spin_moment_μB_per_formula_unit": 0.0, "largest_atomic_spin_moment_μB": 0.88}, "measured": ["Measured at an unlisted temperature: a = 4.685 Å (Flükiger et al., Journal of Physics and Chemistry of Solids 32, 459, 1971; COD 1524369). The relaxed volume is 5.0% smaller."], "notes_on_the_results": {"notes": ["Relaxed Cr₃Ir: space group Pm-3n, 8 atoms in the primitive cell, 12.21 Å³ per atom, 11.84 g/cm³", "Neighbours: Cr has 10 Cr (2 at 2.30 and 8 at 2.82 Å) and 4 Ir at 2.57 Å. Ir has 12 Cr at 2.57 Å [icosahedron]. The shortest Ir–Ir distance is 3.99 Å.", "Formation energy: −0.055 eV per atom, from antiferromagnetic bcc Cr (space group Im-3m) and fcc Ir (space group Fm-3m).", "Magnetism: antiferromagnetic, with no net moment. Spins are opposed in all of the Cr–Cr pairs at 2.30 Å and in half at 2.82 Å. The spins form alternating (111) layers, 1.3 Å apart. The moments within atomic spheres, whose radii are about 0.4 of each atom's shortest bond and so grow with it, are Cr ±0.88 μB. DFT often gives a metal weak moments that the real one lacks, so these may not be real.", "This is the lowest state found from 18 collinear starts. On the structure relaxed from parallel spins, rougher runs with fewer k-points give the states these energies in meV per Cr, by the share of Cr–Cr pairs that are opposed: this order (all at 2.29 Å, half at 2.81 Å and none at 4.59 Å), −6.2; all at 2.29 Å and none at 4.59 Å (0.5 μB on only 1/3 of the Cr), −0.7; no moments, 0. With each relaxed and with the full k-points, this state lies 9.3 meV per Cr below the state without moments.", "This order strains the crystal by up to 0.6%, which is averaged out in the structure above.", "Band gap (revPBE+D3): none, so it is a metal. The density of states at the Fermi level, averaged over about 0.1 eV, is 1.21 per eV per atom."]}, "run_times": {"this_calculation": ["revPBE+D3 single point, 23 runs: from 4 s (8 atoms, 5×5×5 k-mesh, spin-polarised) to 1.7 min (16 atoms, 250 k-points, spin-polarised, light settings) on 4 vCPUs, summing to 11 min.", "revPBE+D3 single point (16 atoms, 6×6×6 k-mesh, spin-polarised, light settings): 10 s on 16 vCPUs (Intel Xeon).", "revPBE+D3 relaxation, 2 runs (8 atoms, 500 k-points, 5 steps): 5 s each on 4 vCPUs (AMD EPYC).", "revPBE+D3 relaxation, 4 runs (8 atoms, 500 k-points, spin-polarised): from 8 s (7 steps) to 18 s (6 steps) on 16 vCPUs, summing to 49 s.", "revPBE+D3 single point with band energies (8 atoms, 1,024 k-points, bands at 226 k-points, spin-polarised): 14 s on 16 vCPUs (AMD EPYC).", "s-dftd3, D3 dispersion energies at several volumes (8 atoms): 1 s on 4 vCPUs (Intel Xeon).", "Together these used 63 vCPU-minutes."]}}